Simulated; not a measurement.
{"formula": "Tl3TcF7", "space_group": "Cm", "property": "band gap", "method": {"name": "HSE06, without phonons or spin–orbit coupling", "program": "dft", "known_error": "In our one test on a magnet of a 4d or 5d metal HSE06's gap was about 2 eV wider than the measured one, and in 44 magnetic insulators of 3d metals it missed by 0.7 eV on average."}, "notes": ["Whether the gap is direct is judged in the zone of the magnetic cell, which is twice as large as the crystal's primitive cell and folds its bands.", "Excitations within a partly filled d shell can absorb light far below this gap.", "Spin–orbit coupling, which is left out, may change this gap.", "The remaining notes are on the crystal's structure and ground state.", "r²SCAN+rVV10 can choose the wrong magnetic order, or give one to a crystal that really has none."], "structure": {"cell": {"a": 8.418, "b": 8.11, "c": 6.884, "beta": 118.25}, "sites": [["Tl", "2a", 0, 0, 0], ["Tl", "4b", 0.0006, 0.2523, 0.5341], ["Tc", "2a", 0.5046, 0, 0.0552], ["F", "2a", 0.0357, 0, 0.36], ["F", "2a", 0.3638, 0, 0.214], ["F", "2a", 0.65, 0, 0.9067], ["F", "4b", 0.1523, 0.3271, 0.2563], ["F", "4b", 0.3507, 0.1706, 0.8594]], "relaxed_in": "r²SCAN+rVV10", "starting_structure": "a calculated one from the Alexandria database"}, "values": {"band_gap_eV": 3.85, "gap_type": "indirect", "least_direct_gap_eV": 3.9, "band_gap_with_spin_orbit_eV": null}, "ground_state": {"method": "r²SCAN+rVV10", "program": "dft", "energy_above_hull_meV_per_atom": 35, "band_gap_eV": 2.66, "band_gap_with_spin_orbit_eV": 2.58, "magnetic_order": "antiferromagnetic"}, "notes_on_the_results": {"notes": ["HSE06 with spin–orbit coupling isn't set up here for magnets. The change that the coupling makes in r²SCAN+rVV10 would leave a gap of 3.77 eV, but what it does to this partly filled shell there needn't hold in HSE06."]}, "run_times": {"this_property": ["HSE06 single point with band energies (22 atoms, 18 k-points, bands at 6 k-points, spin-polarised): 87 s on 16 vCPUs (Intel Xeon)."]}}